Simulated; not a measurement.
{"formula": "Co2F5", "space_group": "P-1", "property": "effective masses", "method": {"name": "r²SCAN+U without spin–orbit coupling or phonons, as the bare bands' conductivity masses, averaged over each edge's carriers at 300 K", "program": "The DFT code and BoltzTraP2 26.3.1"}, "notes": ["A carrier's mass is the harmonic mean over directions.", "The distance to the next band is the least at one k-point, among the states within 0.1 eV of the edge.", "A density-of-states mass is that of one band with both spins which would hold as many carriers.", "The moments are held in their order, which a real crystal may have lost at 300 K. Another order, even of nearly the same energy, can halve or double a heavy mass.", "Values are capped at 50 mₑ. A heavier mass is only rough, and the interpolation's noise can make it far too light.", "These masses can depend strongly on the U, and with the same U two codes differed by a quarter in one of our tests. Real carriers in such a crystal may hop as small polarons, which are left out.", "Coordinates of k are in the reciprocal axes of the conventional cell.", "The remaining notes are on the crystal's structure and ground state.", "In our tests on five chlorides and bromides, the gap in r²SCAN with a U was up to 1.5 eV too narrow. We have tested no fluoride, whose gap may be several eV too narrow.", "r²SCAN+U can choose the wrong magnetic order, or give one to a crystal that really has none.", "With a U, an order of the d orbitals can distort a crystal far more than it really does."], "caution": "Some of these results are doubtful; see the notes after them.", "values": {"electron_mass_mₑ": 14, "electron_masses_by_direction_mₑ": {"at 13° from a": 7.8, "at 6° from the normal to the ab plane": 19, "at 12° from b": 35}, "electron_density_of_states_mass_mₑ": 6.5, "effective_density_of_conduction_states_at_300_K_per_cm3": 4.1e+20, "conduction_bottom_at": "zone-boundary point k = (0.5, 0, −0.5)", "distance_to_the_next_conduction_band_of_its_spin_eV": 0.02, "distance_to_the_conduction_bottom_of_the_other_spin_eV": 3.06, "hole_mass_mₑ": 38, "hole_masses_by_direction_mₑ": {"at 23° from the normal to the bc plane": 26, "at 17° from [1−1−1]": 38, "at 8° from [01−1]": "over 50"}, "hole_density_of_states_mass_mₑ": 17, "effective_density_of_valence_states_at_300_K_per_cm3": 1.7e+21, "valence_top_at": "Γ", "distance_to_the_next_valence_band_of_its_spin_eV": 0.0, "distance_to_the_valence_top_of_the_other_spin_eV": 0.66}, "structure": {"cell": {"a": 4.774, "b": 5.493, "c": 6.722, "alpha": 102.73, "beta": 109.42, "gamma": 90.4}, "sites": [["Co", "2i", 0.1004, 0.2168, 0.2172], ["Co", "2i", 0.3912, 0.2882, 0.7823], ["F", "2i", 0.0186, 0.4656, 0.7177], ["F", "2i", 0.1618, 0.9583, 0.7073], ["F", "2i", 0.2183, 0.8801, 0.0916], ["F", "2i", 0.3652, 0.3654, 0.0954], ["F", "2i", 0.4027, 0.2457, 0.4873]], "relaxed_in": "r²SCAN+U (U = 2.3 eV on Co)", "starting_structure": "a calculated one from the Alexandria database"}, "ground_state": {"method": "r²SCAN+U", "program": "dft", "energy_above_hull_meV_per_atom": 28, "magnetic_order": "ferrimagnetic"}, "notes_on_the_results": {"notes": ["Holes, whose edge lies at Γ: 26.3 mₑ at 23° from the normal to the bc plane, 38.0 at 17° from [1−1−1] and 70 at 8° from [01−1], with a harmonic mean of 38.1. Their density-of-states mass, that of one band with both spins which would hold as many carriers as all their valleys do, is 16.6 mₑ. At the edge's own wavevector, the next band of its spin lies 0.07 eV lower. Among the states within 0.1 eV of the edge, that vertical distance falls to zero. The other spin's edge lies about 0.66 eV lower.", "HSE06 puts the valence top at zone-boundary point k = (0, 0, 0.5), so the holes' masses may differ from these.", "The gap of these bands, 0.88 eV, is well under HSE06's, 1.89, but HSE06 can overstate the gaps of such compounds, so either may be the nearer.", "The remaining notes are on the crystal's structure and ground state.", "The crystal's relaxation began in space group C2/c with 14 atoms in the primitive cell, and didn't keep that symmetry."], "on_the_method": {"known_error": "We have no test on magnets or on bands as narrow as its electrons' and holes', whose masses depend strongly on the functional and the U, and whose real carriers often hop as small polarons."}}, "run_times": {"this_property": ["r²SCAN+U single point with band energies, 4 runs (14 atoms, 288 k-points, spin-polarised): from 29 s (bands at 297 k-points) to 42 s (bands at 320 k-points) on 16 vCPUs (AMD EPYC), summing to 2.3 min.", "BoltzTraP2, band interpolation and Boltzmann transport (14 atoms, 8 bands, 439 irreducible k-points): 7 s on 4 vCPUs (AMD EPYC).", "Together these used 37 vCPU-minutes."]}}